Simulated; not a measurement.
{"formula": "Er3BeCrS7", "space_group": "P6_3", "property": "lattice thermal conductivity", "of": {"temperature_K": 600}, "method": {"name": "the phonons' Boltzmann equation with three-phonon, four-phonon and isotope scattering but none by spins, and wave-like tunnelling between branches, on forces from r²SCAN", "program": "Our DFT code, phono3py 4.13 and FourPhonon 1.3, with our own scripts for the force constants", "known_error": "In our test of r²SCAN near 300 K on 44 crystals that are bonded in three dimensions, it lay typically 13% above single crystals' measured values and 50% above polycrystals', and one in ten was off by a factor of 2. None of those was a metal or a magnet, or held hydrogen."}, "notes": ["The crystal is taken as perfectly ordered, and any mixing of its elements on one kind of site, as in a solid solution, would usually lower the conductivity, and greatly if their masses differ widely.", "The conductivity is a mean over directions, for the perfect lattice as it is at 0 K, whether or not that survives to this temperature.", "The force constants were fitted to the forces in 58 randomly displaced supercells, with Born charges found by perturbation theory in our DFT code with PBEsol+U, on the crystal as relaxed in that, with a U of 2.8 eV on Cr.", "The forces are those of the antiferromagnetic state that was calculated, at 0 K. Heat that the spins carry is left out, and so is their scattering of phonons. That scattering would lower the lattice's part, above all where the spins are disordered. In our test at 300 K, MnF₂, MnO and MnTe, and NiO and Fe₂O₃ with a U, came out at 0.7 to 1.4 times their measured conductivities, but Cr₂O₃ at 3.4 times.", "The strongest bonds set the cubic forces' share, which says little of a loosely held atom.", "The carriers' medians are weighted by the heat that each mode carries, and that of the free path needn't be the product of the other two. These medians follow whichever modes still carry the heat, so more scattering can raise them.", "The carriers' speed along a direction is only its part that way, and the figures that name no direction are of the mean.", "Branches are counted from the lowest at each wavevector.", "The phonons' mesh has 225 wavevectors, and a listed mode's share of the heat is that of all its equivalent wavevectors together. The modes nearest Γ also stand for the longer waves that the mesh misses, so their shares, and those of the lowest frequencies, depend on the mesh.", "Tunnelling between branches is in the conductivity, and is left out of the shares of the heat and of the medians.", "The 4f levels of Er, which scatter phonons and hold heat in a real crystal, are left out.", "The heat capacity and the diffusivity too are the vibrations' alone.", "Wavevectors q are in the reciprocal axes of the conventional cell.", "Our tests of these vibrations against measurement had no crystal with a partly filled 4f shell in the core.", "The remaining notes are on the crystal's structure and ground state.", "Er is calculated as trivalent, with its 4f electrons held in the core, so their moment and levels are left out. Its PAW file is pslibrary's, regenerated with an added f projector that was set by agreement with VASP.", "r²SCAN can choose the wrong magnetic order, or give one to a crystal that really has none."], "caution": "The crystal's structure or ground state is in some doubt; see the notes after the results.", "values": {"conductivity_W_per_m_K": 0.97, "conductivity_by_axis_W_per_m_K": {"a": 0.73, "b": 0.73, "c": 1.5}, "isotopically_pure_conductivity_W_per_m_K": 0.98, "conductivity_in_100_nm_grains_W_per_m_K": 0.83, "conductivity_by_axis_within_one_100_nm_grain_W_per_m_K": {"a": 0.64, "b": 0.64, "c": 1.2}, "frequency_below_which_heat_is_carried_in_100_nm_grains_cm-1": {"50%": 43, "90%": 195}, "percent_of_heat_by_the_lowest_three_branches_in_100_nm_grains": 66, "lattice_thermal_diffusivity_mm2_per_s": 0.47, "isochoric_heat_capacity_MJ_per_m3_K": 2.06, "heat_carriers": {"median_free_path_nm": 15, "median_speed_km_per_s": 2.4, "median_lifetime_ps": 4.9, "percent_of_heat_capacity_that_carries_half_the_heat": 0.41}, "heat_carriers_along_the_best_direction": {"median_speed_km_per_s": 2.0, "median_lifetime_ps": 4.7, "percent_of_heat_capacity_that_carries_half_the_heat": 0.38}, "heat_carriers_along_the_worst_direction": {"median_speed_km_per_s": 1.6, "median_lifetime_ps": 5.0, "percent_of_heat_capacity_that_carries_half_the_heat": 0.2}, "frequency_below_which_heat_is_carried_cm-1": {"50%": 38, "90%": 178}, "percent_of_heat_by_frequency_cm-1": {"0 to 50": 68, "50 to 100": 14, "100 to 150": 5, "150 to 200": 5, "200 to 250": 2, "250 to 300": 2, "over 300": 4}, "percent_of_heat_by_branch": {"1": 26, "2": 25, "3": 22, "4": 2, "5": 1, "6": 1, "7 to 72": 24}, "modes_that_carry_the_most_heat": [{"branch": 3, "at": "q = (0, 0, 1/9)", "equivalent_wavevectors": 2, "frequency_cm-1": 30, "speed_km_per_s": 4.7, "lifetime_ps": 29, "percent_of_heat": 10.6}, {"branch": 1, "at": "q = (1/5, 0, 1/9)", "equivalent_wavevectors": 12, "frequency_cm-1": 26, "speed_km_per_s": 2.4, "lifetime_ps": 11, "percent_of_heat": 6.6}, {"branch": 2, "at": "q = (1/5, 0, 0)", "equivalent_wavevectors": 6, "frequency_cm-1": 23, "speed_km_per_s": 2.8, "lifetime_ps": 13, "percent_of_heat": 6.2}, {"branch": 1, "at": "q = (1/5, 0, 0)", "equivalent_wavevectors": 6, "frequency_cm-1": 21, "speed_km_per_s": 2.5, "lifetime_ps": 15, "percent_of_heat": 6.2}, {"branch": 3, "at": "q = (1/5, 0, 1/9)", "equivalent_wavevectors": 12, "frequency_cm-1": 44, "speed_km_per_s": 3.5, "lifetime_ps": 4.5, "percent_of_heat": 5.8}, {"branch": 2, "at": "q = (1/5, 0, 1/9)", "equivalent_wavevectors": 12, "frequency_cm-1": 27, "speed_km_per_s": 2.5, "lifetime_ps": 8.8, "percent_of_heat": 5.5}, {"branch": 3, "at": "q = (1/5, 0, 0)", "equivalent_wavevectors": 6, "frequency_cm-1": 33, "speed_km_per_s": 3.4, "lifetime_ps": 4.9, "percent_of_heat": 3.7}, {"branch": 2, "at": "q = (0, 0, 1/9)", "equivalent_wavevectors": 2, "frequency_cm-1": 18, "speed_km_per_s": 2.7, "lifetime_ps": 20, "percent_of_heat": 2.5}], "heat_capacity_weighted_anharmonic_linewidth_percent_of_frequency": 3.9, "cubic_forces_at_classical_thermal_displacements_percent_of_harmonic": 24, "four_phonon_percent_of_heat_carrying_phonons_scattering": 10, "tunnelling_percent_of_conductivity": 28}, "structure": {"cell": {"a": 9.484, "c": 5.999}, "sites": [["Er", "6c", 0.1549, 0.3958, 0], ["Be", "2b", "1/3", "2/3", 0.4129], ["Cr", "2a", 0, 0, 0.3344], ["S", "2b", "1/3", "2/3", 0.764], ["S", "6c", 0.099, 0.2291, 0.5907], ["S", "6c", 0.0999, 0.5791, 0.2767]], "relaxed_in": "r²SCAN", "starting_structure": "a calculated one from the Materials Project"}, "ground_state": {"method": "r²SCAN", "program": "our DFT code", "energy_above_hull_meV_per_atom": 55, "magnetic_order_without_4f_moments": "antiferromagnetic"}, "notes_on_the_results": {"notes": ["The conductivity would be 9% higher without four-phonon scattering, and unchanged in the relaxation-time approximation.", "Our own correction for the longest sound waves, which phono3py's mesh samples poorly, gives 13% of the conductivity.", "The grains' walls are taken to scatter every phonon. The conductivity in grains includes 0.27 W/(m K) of tunnelling, which was calculated again with the walls' scattering added to the modes' widths. The values by axis within one grain include tunnelling.", "Tunnelling isn't calculated again for the mean values without four-phonon scattering and with one isotope of each element, but is held at 0.27 W/(m K).", "By the fitted force constants, the lowest optical mode at Γ is 56 cm⁻¹, moving the atoms mostly perpendicular to c, with 91% of its kinetic energy on Er; and the lowest mode of the waves that double the cell, at M, is 43 cm⁻¹, moving the atoms mostly perpendicular to c, with 80% of its kinetic energy on Er and 16% on S. A mode can be low because its atoms are heavy, so these shares needn't show which atom is held most loosely.", "A separate calculation of its harmonic spectrum, by frozen waves, found no imaginary mode at its own wavevectors.", "The remaining notes are on the crystal's structure and ground state.", "Without a U, the gap in r²SCAN of a compound with moments on an open d shell can be several times too narrow."]}, "run_times": {"this_property": ["Drawing of randomly displaced supercells: 2 s on 4 vCPUs (AMD EPYC).", "Our DFT code, r²SCAN single point, 62 runs (spin-polarised): from 22 s (96 atoms, 4 k-points) to 2.3 min (120 atoms, 12 k-points) on 16 vCPUs, summing to 50 min.", "Our DFT code, PBEsol+U single point (24 atoms, 36 k-points, spin-polarised): 67 s on 4 vCPUs (AMD EPYC).", "Our DFT code, PBEsol+U single point (24 atoms, 112 k-points, spin-polarised): 30 s on 16 vCPUs (AMD EPYC).", "Our DFT code, PBEsol+U relaxation (24 atoms, 36 k-points, spin-polarised, 8 steps): 2.1 min on 16 vCPUs (AMD EPYC).", "Our DFT code, PBEsol+U single point with band energies, 3 runs (24 atoms, 112 k-points, spin-polarised): from 36 s (bands at 9 k-points) to 75 s (bands at 59 k-points) on 16 vCPUs (AMD EPYC), summing to 2.5 min.", "Our DFT code, PBEsol+U DFPT permittivity and Born charges with their ground state (24 atoms, 96 k-points, 288-point k-mesh for the field's response in a reduced basis, spin-polarised): 14 min on 32 vCPUs (AMD EPYC).", "phono3py and FourPhonon, phonon Boltzmann transport with three-phonon scattering and randomly sampled four-phonon processes, after a fit of force constants to given forces (24 atoms, 225 three-phonon q-points): 2.9 min on 16 vCPUs (Intel Xeon).", "Together these used 23 vCPU-hours."]}}